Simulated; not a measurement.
{"formula": "Sm3InS6", "space_group": "Pnnm", "property": "Bader charges", "method": {"name": "r²SCAN, with Bader's analysis of the density", "program": "our DFT code", "known_error": "In our tests on ten compounds of lanthanides with 4f in the core, our DFT code's charge on the lanthanide was 0.03 to 0.08 e higher than VASP's, and no other element's differed by more."}, "notes": ["Sites are numbered by element in the order of the structure's list, and are given only where an element's atoms differ by 0.05 e or more.", "A Bader charge is not an oxidation state: in a salt it's usually smaller, and in an alloy it also counts how the atoms share the space.", "Our own script averages the atoms' charges, and gives any maximum of the density on a bond between two like atoms of a non-metal or metalloid to those atoms.", "The remaining notes are on the crystal's structure and ground state.", "Sm is calculated as trivalent, with its 4f electrons held in the core, so their moment and levels are left out. Its PAW file is pslibrary's, regenerated with an added f projector that was set by agreement with VASP.", "Sm's empty 4f level may really lie below the conduction band, and narrow the gap.", "The gap in r²SCAN is typically 20 to 30% too narrow, by our tests."], "structure": {"cell": {"a": 13.709, "b": 16.65, "c": 3.918}, "sites": [["Sm", "4g", 0.2482, 0.1059, 0], ["Sm", "4g", 0.311, 0.8538, 0], ["Sm", "4g", 0.4597, 0.2768, 0], ["In", "2a", 0, 0, 0], ["In", "2c", 0, 0.5, 0], ["S", "4g", 0.1114, 0.2528, 0], ["S", "4g", 0.1121, 0.885, 0], ["S", "4g", 0.182, 0.7135, 0], ["S", "4g", 0.1896, 0.4801, 0], ["S", "4g", 0.4054, 0.584, 0], ["S", "4g", 0.4794, 0.1034, 0]], "relaxed_in": "r²SCAN", "starting_structure": "a measured one from the Crystallography Open Database"}, "values": {"mean_charges_e": {"Sm": 1.95, "In": 1.44, "S": -1.22}, "charges_of_unlike_sites_e": {"S1": -1.29, "S2": -1.14, "S3": -1.28, "S4": -1.26, "S5": -1.19, "S6": -1.15}, "mean_basin_volumes_Å3": {"Sm": 17.4, "In": 14.9, "S": 26.1}}, "ground_state": {"method": "r²SCAN", "program": "our DFT code", "energy_above_hull_meV_per_atom": 0, "magnetic_order_without_4f_moments": "none"}, "run_times": {"this_property": ["Our DFT code, r²SCAN single point with Bader charges (40 atoms, 60 k-points): 38 s on 16 vCPUs (AMD EPYC)."]}}